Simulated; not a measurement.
{"formula": "Zr2MnAl3", "space_group": "R-3m", "property": "plasma frequency and Fermi velocity", "method": {"name": "r²SCAN", "program": "The DFT code and BoltzTraP2 26.3.1", "known_error": "In our tests on 28 metals, its plasma frequencies missed the measured ones by 13% in the median and were mostly too high, most of all in the magnets Fe and FeSn, at 1.7 and 2.6 times the measured."}, "notes": ["BoltzTraP2 interpolated the bands from 2891 irreducible k-points. The sums over the Fermi surface are at 300 K, without spin–orbit coupling, averaged over magnetic domains. The plasma frequency is Drude's, unscreened. All electrons are taken to have one mean free path λ, which isn't calculated. Correlations that make electrons heavier are left out.", "These are the figures of the magnetic order that is given, and can change much with that order.", "The remaining notes are on the crystal's structure and ground state.", "r²SCAN can give a metal moments that are too large, or that the real one lacks, and can choose the wrong order."], "caution": "The crystal's structure or ground state is in some doubt; see the notes after the results.", "structure": {"cell": {"a": 5.316, "c": 12.876}, "sites": [["Zr", "6c", 0, 0, 0.3732], ["Mn", "3a", 0, 0, 0], ["Al", "9d", 0.5, 0, 0.5]], "relaxed_in": "r²SCAN", "starting_structure": "a calculated one from the Alexandria database"}, "values": {"plasma_frequency_eV": 1.95, "rms_fermi_velocity_1e5_m_per_s": 1.83, "resistivity_times_mean_free_path_1e-16_ohm_m2": 27.1, "lowest_plasma_frequency_eV": 1.73, "highest_plasma_frequency_eV": 2.31, "resistivity_times_mean_free_path_along_best_axis_1e-16_ohm_m2": 20.4, "resistivity_times_mean_free_path_along_worst_axis_1e-16_ohm_m2": 32.4}, "ground_state": {"method": "r²SCAN", "program": "dft", "energy_above_hull_meV_per_atom": 9, "magnetic_order": "antiferromagnetic", "kind_of_order_is_decided_in_this_method": false}, "notes_on_the_results": {"notes": ["The plasma frequency is 1.73 eV in the ab plane and 2.31 along c, with a root mean square of 1.95. On their own k-mesh, these sums have 0.75 states per eV and atom at the Fermi level.", "The resistivity times λ is 32.4 × 10⁻¹⁶ Ω m² in the ab plane and 20.4 along c, with a harmonic mean of 27.1.", "The remaining notes are on the crystal's structure and ground state.", "The crystal lies 9 meV per atom above another structure of this formula, one from OQMD in space group P6_3/mmc.", "The magnetic order is undecided, since the lowest states are too close to rank with confidence.", "In its magnetic order, a distortion strains the crystal by up to 0.2% and shifts atoms by up to 0.02 Å, which is averaged out in the structure that is given."]}, "run_times": {"this_property": ["r²SCAN single point with band energies, 17 runs (24 atoms, 256 k-points, spin-polarised): from 82 s (bands at 61 k-points) to 5.2 min (bands at 413 k-points) on 16 vCPUs (AMD EPYC), summing to 42 min.", "BoltzTraP2, band interpolation and Boltzmann transport, 5 runs (24 atoms): from 4 s (24 bands, 61 irreducible k-points) to 45 s (26 bands, 2,891 irreducible k-points) on 4 vCPUs, summing to 69 s.", "Together these used 11 vCPU-hours."]}}